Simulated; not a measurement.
{"material": "amorphous SiO₂/largely crystalline HfO₂ with an oxide layer of 50% Mo and 50% Yb", "family": "dipole layers between amorphous silica and largely crystalline hafnia", "design": {"dopant": "Yb", "codopant": "Mo", "share": 50}, "added_cations_1e14_per_cm2": {"Mo": 3.63, "Yb": 3.63}, "method": "Learned potentials made this structure. NEP89 quenched the two films, and PET-MAD relaxed them, and then, with every mass set to 25 u, melted the middle of the stack at 5000 K, held it at 3200 K for 4.5 ps, cooled it to 1400 K in 9 ps and then to 100 K, and relaxed it. r²SCAN in VASP at 420 eV (PAW, Γ point, dipole correction) then relaxed it for up to 12 steps, towards 0.12 eV/Å. Atoms tagged 0 stayed where the potentials put them, and those tagged 2 moved as one body. A threshold shift is the vacuum step of a blank, which is the same stack with a layer of HfO₂, less this stack's. The learned potential is poor for open 4f shells, so it melted Lu in place of Yb, and only the DFT relaxation tells the two apart. There Yb is trivalent, with its 4f electrons held in the core, so their levels are left out of the gap. Our DFT code has no PAW file of Eu, Gd or Yb with 4f in the core, so VASP calculated these cells. The undoped ones are our DFT code's.", "check_against_measurements": "This method missed its check: for six elements, differences between mean shifts were 0.32 V off, where 0.25 was allowed and predicting no change gives 0.44. That supports a large change's direction, and not its size. The other quantities are unchecked. No measured shift was compared for Mo. No measured shift was compared for Yb.", "limits": "There is no silicon channel, gate metal or fixed charge, and the layer was put at the interface by hand. The potentials have no explicit long-range electrostatics. PET-MAD's energies favour large dipoles more than r²SCAN's do, so it probably exaggerates differences between layers. The slab's free faces can set its gap. The melt's height is fixed by an assumed volume for each oxide, which the added thickness mostly repeats.", "note": "This is one small glass. Its step scatters from glass to glass by 0.6 to 1.2 V, depending on the layer, so only the mean of many is a prediction. A state's shares are of its weight inside VASP's PAW spheres, and another division would give other shares.", "zero_of_the_shifts": "The blank only adds HfO₂ to HfO₂, which should shift nothing, yet its vacuum step lies 0.26 ± 0.05 V from that of the stack with no layer, for an unknown cause. So the zero of these shifts is unsure by about that much, and those from the blank were mostly more negative than the measured ones. This layer's mean shift is negative from the blank and positive from the stack with no layer, so the calculation doesn't show which way it moves a threshold.", "threshold_shift_of_all_cells_V": {"mean": -0.118, "standard_error": 0.078, "cells": 128, "mean_from_the_stack_with_no_layer": 0.147}, "r2SCAN": {"vacuum_step_hafnia_less_silica_eV": -0.891, "slab_gap_eV": 2.245, "highest_filled_state_shares": {"Si": 0.0, "O": 0.95, "Hf": 0.05, "Mo": 0.0, "Yb": 0.0}, "lowest_empty_state_shares": {"Si": 0.0, "O": 0.24, "Hf": 0.04, "Mo": 0.7, "Yb": 0.02}, "threshold_shift_V": -0.349, "largest_force_left_eV_per_angstrom": 0.173, "dopants": {"Mo": {"effective_coordination_number": 3.86, "oxygen_bond_angstrom": 1.788, "share_of_its_oxygens_on_Si": 0.44, "share_of_its_oxygens_on_Hf": 0.28}, "Yb": {"effective_coordination_number": 5.08, "oxygen_bond_angstrom": 2.173, "share_of_its_oxygens_on_Si": 0.43, "share_of_its_oxygens_on_Hf": 0.52}}, "Si_O_Si_bridges": 41, "oxygens_on_one_Si": 14, "O_O_bonds": 0}, "structure_from_the_learned_potentials": {"cell_angstrom": [10.5, 10.5, 30.0], "elements": "Si Si O O O O Si Si O Si Si Si O O Si O O O O O Si Si Si O Si Si O O Si Si O Si O O O O O Si Si O O O O O O O O O O O Si O Si O O O Si O O O Si O O O O O O O O Si Si O O O O O Hf Hf Hf O O O Hf O O O O O Hf O Hf O Hf O O O O Hf O O Hf O Hf Hf Hf O O Hf Hf O Hf O O O O O Hf O O O O O Hf Hf Hf O Hf O Hf O O O O O O Hf O O O O O Hf O Hf O O O O O O O O O Mo Mo O Yb Yb O O O O O Mo Yb Mo O Yb O O", "tags": "11101110100010000010101010011111000100001110011001001010010111100110010111211111121212222121212112221222111211222212111221212112221111222222112111111111111111111111111111", "positions_angstrom": [[0.48, 4.846, 13.247], [8.11, 1.068, 9.22], [1.891, 5.632, 9.482], [2.651, 1.291, 7.257], [8.377, 1.589, 12.687], [9.315, 0.681, 10.308], [8.101, 0.184, 13.52], [8.625, 1.405, 6.148], [7.504, 4.284, 11.72], [2.862, 2.906, 7.188], [1.826, 6.92, 8.54], [10.411, 3.842, 6.098], [4.008, 5.999, 14.265], [6.499, 3.457, 7.421], [7.624, 4.631, 7.465], [4.256, 3.054, 6.266], [7.015, 5.874, 6.641], [8.949, 10.359, 5.725], [2.406, 0.124, 15.2], [7.37, 8.236, 5.599], [1.955, 8.402, 11.012], [3.783, 0.12, 7.294], [3.981, 3.316, 10.036], [3.461, 9.398, 6.263], [6.268, 8.854, 11.618], [7.291, 8.768, 8.806], [8.755, 1.414, 7.791], [3.192, 1.176, 18.211], [2.977, 5.06, 15.207], [7.106, 3.972, 10.204], [10.12, 6.023, 14.102], [4.86, 7.394, 13.997], [2.096, 7.242, 5.394], [6.136, 8.044, 7.915], [7.091, 1.838, 5.661], [0.985, 5.458, 11.88], [9.135, 4.276, 7.01], [0.604, 6.722, 5.882], [6.324, 7.329, 6.452], [3.176, 3.6, 8.646], [3.247, 4.239, 11.189], [0.795, 8.512, 12.086], [7.547, 2.401, 9.913], [7.843, 4.937, 9.029], [9.776, 2.42, 5.516], [7.119, 8.206, 10.359], [1.485, 8.213, 9.461], [1.421, 3.504, 6.681], [3.222, 7.095, 7.717], [6.204, 7.206, 14.943], [3.409, 7.758, 6.239], [8.639, 8.682, 7.846], [2.842, 9.058, 15.639], [4.869, 7.239, 5.73], [5.256, 9.966, 11.022], [10.0, 7.893, 5.616], [8.78, 8.806, 6.198], [2.74, 9.844, 11.136], [7.026, 10.352, 9.053], [5.482, 3.897, 9.989], [2.338, 5.577, 11.012], [1.53, 8.215, 15.012], [3.926, 1.688, 10.344], [5.224, 0.85, 7.07], [3.758, 9.966, 8.756], [2.924, 7.08, 11.348], [10.386, 5.489, 16.848], [0.204, 5.249, 5.261], [0.657, 6.54, 7.499], [3.94, 0.046, 10.282], [5.748, 2.313, 6.549], [10.045, 3.573, 12.886], [0.796, 4.112, 18.976], [3.383, 4.056, 18.959], [7.932, 2.47, 24.734], [6.259, 4.215, 19.2], [2.093, 2.497, 19.351], [9.944, 3.547, 17.148], [4.921, 7.744, 20.638], [3.816, 9.462, 20.261], [9.162, 3.455, 15.429], [2.682, 5.974, 24.727], [10.234, 7.686, 20.543], [10.374, 2.472, 24.676], [4.982, 1.06, 16.286], [7.934, 5.968, 24.729], [2.676, 9.473, 24.731], [10.328, 7.725, 22.72], [9.079, 7.722, 24.306], [9.716, 7.887, 16.18], [6.492, 9.469, 23.206], [0.837, 0.804, 19.155], [9.08, 0.719, 24.308], [0.955, 5.91, 21.01], [7.605, 4.216, 22.917], [8.926, 2.495, 20.898], [8.975, 9.391, 20.876], [3.826, 0.721, 24.307], [5.078, 0.72, 22.722], [7.607, 0.717, 22.92], [2.941, 1.801, 16.357], [5.079, 7.719, 22.72], [3.826, 7.722, 24.304], [3.828, 4.222, 24.308], [10.041, 0.661, 20.656], [1.165, 2.496, 16.94], [7.592, 5.88, 17.205], [1.243, 5.974, 23.2], [4.735, 4.247, 20.476], [8.78, 4.009, 18.835], [6.492, 5.968, 23.205], [7.606, 7.721, 22.918], [5.078, 4.22, 22.723], [10.33, 0.721, 22.721], [6.188, 5.988, 21.066], [10.375, 5.974, 24.674], [7.473, 6.015, 19.362], [6.277, 9.528, 21.053], [3.738, 6.207, 20.24], [2.356, 7.725, 22.912], [2.357, 0.724, 22.915], [4.841, 5.668, 16.993], [6.491, 2.467, 23.207], [7.576, 9.391, 19.399], [1.24, 9.474, 23.201], [0.84, 1.184, 12.254], [4.886, 0.717, 20.58], [10.37, 9.474, 24.676], [1.243, 2.473, 23.203], [2.681, 2.473, 24.732], [7.564, 2.195, 17.234], [6.189, 2.423, 21.074], [3.665, 2.318, 20.706], [6.201, 7.708, 19.121], [5.117, 9.469, 24.674], [9.079, 4.218, 24.304], [5.123, 2.469, 24.68], [5.125, 5.973, 24.68], [7.928, 9.47, 24.739], [2.357, 4.223, 22.917], [1.047, 7.703, 18.984], [10.09, 4.218, 20.635], [10.329, 4.219, 22.718], [7.471, 2.439, 19.465], [8.716, 7.719, 19.058], [3.01, 8.895, 17.183], [0.972, 9.444, 21.051], [7.176, 9.748, 17.182], [0.167, 3.041, 10.327], [4.043, 8.653, 14.605], [8.919, 5.892, 20.745], [6.463, 4.321, 15.021], [0.973, 2.533, 21.093], [0.323, 6.76, 15.664], [10.024, 1.993, 11.465], [1.725, 4.606, 14.233], [0.881, 9.89, 13.57], [2.145, 5.844, 18.811], [7.248, 9.632, 12.655], [6.07, 0.825, 18.978], [7.216, 0.831, 14.776], [8.593, 0.683, 19.172], [2.241, 6.025, 16.341], [6.266, 5.73, 16.07], [2.097, 9.582, 19.008], [6.69, 0.806, 16.563], [9.446, 10.087, 14.085], [7.98, 3.498, 13.66], [3.525, 3.617, 15.691], [5.449, 7.74, 12.519]]}, "structure_after_r2SCAN": {"cell_angstrom": [10.5, 10.5, 30.0], "elements": "Si Si O O O O Si Si O Si Si Si O O Si O O O O O Si Si Si O Si Si O O Si Si O Si O O O O O Si Si O O O O O O O O O O O Si O Si O O O Si O O O Si O O O O O O O O Si Si O O O O O Hf Hf Hf O O O Hf O O O O O Hf O Hf O Hf O O O O Hf O O Hf O Hf Hf Hf O O Hf Hf O Hf O O O O O Hf O O O O O Hf Hf Hf O Hf O Hf O O O O O O Hf O O O O O Hf O Hf O O O O O O O O O Mo Mo O Yb Yb O O O O O Mo Yb Mo O Yb O O", "tags": "11101110100010000010101010011111000100001110011001001010010111100110010111211111121212222121212112221222111211222212111221212112221111222222112111111111111111111111111111", "positions_angstrom": [[0.39, 4.773, 13.136], [8.127, 1.053, 9.221], [1.925, 5.627, 9.457], [2.651, 1.291, 7.257], [8.367, 1.489, 12.551], [9.346, 0.617, 10.251], [8.09, 0.136, 13.46], [8.625, 1.405, 6.148], [7.438, 4.282, 11.717], [2.862, 2.906, 7.188], [1.826, 6.92, 8.54], [10.411, 3.842, 6.098], [3.962, 5.867, 14.047], [6.499, 3.457, 7.421], [7.624, 4.631, 7.465], [4.256, 3.054, 6.266], [7.015, 5.874, 6.641], [8.949, 10.359, 5.725], [2.445, -0.002, 15.012], [7.37, 8.236, 5.599], [1.917, 8.389, 10.993], [3.783, 0.12, 7.294], [3.971, 3.292, 10.038], [3.461, 9.398, 6.263], [6.278, 8.798, 11.576], [7.291, 8.768, 8.806], [8.755, 1.414, 7.791], [3.182, 1.016, 17.952], [2.939, 4.925, 14.986], [7.102, 3.963, 10.194], [10.088, 5.966, 14.001], [4.858, 7.235, 13.803], [2.096, 7.242, 5.394], [6.136, 8.044, 7.915], [7.091, 1.838, 5.661], [0.911, 5.413, 11.781], [9.135, 4.276, 7.01], [0.604, 6.722, 5.882], [6.324, 7.329, 6.452], [3.176, 3.6, 8.646], [3.242, 4.229, 11.182], [0.694, 8.517, 11.989], [7.615, 2.408, 9.916], [7.843, 4.937, 9.029], [9.776, 2.42, 5.516], [7.166, 8.189, 10.333], [1.49, 8.223, 9.43], [1.421, 3.504, 6.681], [3.222, 7.095, 7.717], [6.202, 6.997, 14.733], [3.409, 7.758, 6.239], [8.639, 8.682, 7.846], [2.896, 8.927, 15.431], [4.869, 7.239, 5.73], [5.265, 9.928, 11.005], [10.0, 7.893, 5.616], [8.78, 8.806, 6.198], [2.743, 9.806, 11.148], [7.026, 10.352, 9.053], [5.484, 3.835, 9.963], [2.308, 5.552, 11.001], [1.57, 8.11, 14.824], [3.912, 1.663, 10.361], [5.224, 0.85, 7.07], [3.758, 9.966, 8.756], [2.856, 7.063, 11.374], [10.364, 5.416, 16.709], [0.204, 5.249, 5.261], [0.657, 6.54, 7.499], [3.94, 0.018, 10.291], [5.748, 2.313, 6.549], [9.955, 3.513, 12.714], [0.807, 3.944, 18.7], [3.386, 3.888, 18.697], [7.93, 2.297, 24.407], [6.263, 4.055, 18.924], [2.1, 2.341, 19.086], [9.978, 3.454, 16.934], [4.938, 7.593, 20.325], [3.844, 9.31, 19.956], [9.192, 3.474, 15.221], [2.68, 5.801, 24.401], [10.247, 7.522, 20.235], [10.372, 2.299, 24.35], [4.949, 0.957, 16.042], [7.932, 5.795, 24.402], [2.673, 9.3, 24.405], [10.325, 7.552, 22.393], [9.076, 7.548, 23.98], [9.789, 7.885, 16.07], [6.489, 9.296, 22.88], [0.811, 0.668, 18.855], [9.077, 0.546, 23.982], [0.977, 5.744, 20.686], [7.603, 4.043, 22.59], [8.945, 2.335, 20.595], [8.995, 9.208, 20.551], [3.824, 0.548, 23.98], [5.076, 0.546, 22.395], [7.605, 0.544, 22.594], [2.957, 1.68, 16.115], [5.076, 7.546, 22.393], [3.824, 7.549, 23.977], [3.826, 4.048, 23.982], [10.024, 0.495, 20.351], [1.181, 2.393, 16.664], [7.586, 5.712, 16.978], [1.24, 5.801, 22.874], [4.746, 4.096, 20.184], [8.787, 3.896, 18.602], [6.49, 5.795, 22.879], [7.604, 7.548, 22.592], [5.076, 4.047, 22.397], [10.327, 0.548, 22.394], [6.2, 5.828, 20.765], [10.372, 5.8, 24.347], [7.498, 5.838, 19.101], [6.296, 9.384, 20.71], [3.774, 6.045, 19.954], [2.354, 7.552, 22.586], [2.355, 0.551, 22.589], [4.781, 5.586, 16.834], [6.489, 2.294, 22.88], [7.611, 9.176, 19.079], [1.237, 9.301, 22.875], [0.863, 1.156, 12.208], [4.903, 0.562, 20.262], [10.368, 9.301, 24.35], [1.24, 2.3, 22.877], [2.678, 2.3, 24.406], [7.593, 2.13, 17.017], [6.204, 2.224, 20.759], [3.677, 2.138, 20.418], [6.233, 7.533, 18.831], [5.114, 9.296, 24.348], [9.077, 4.045, 23.978], [5.12, 2.296, 24.354], [5.122, 5.8, 24.353], [7.925, 9.297, 24.413], [2.354, 4.05, 22.59], [1.063, 7.559, 18.685], [10.099, 4.064, 20.347], [10.326, 4.046, 22.392], [7.496, 2.305, 19.181], [8.741, 7.526, 18.767], [3.091, 8.737, 16.97], [0.978, 9.285, 20.736], [7.177, 9.591, 16.918], [0.244, 2.954, 10.212], [4.093, 8.526, 14.404], [8.941, 5.735, 20.48], [6.334, 4.088, 14.919], [0.978, 2.37, 20.794], [0.335, 6.695, 15.546], [10.059, 1.958, 11.384], [1.671, 4.451, 14.05], [0.864, 9.847, 13.496], [2.161, 5.691, 18.569], [7.225, 9.54, 12.659], [6.032, 0.743, 18.584], [7.219, 0.839, 14.678], [8.55, 0.512, 18.91], [2.228, 5.894, 16.129], [6.207, 5.556, 15.901], [2.096, 9.448, 18.732], [6.636, 0.707, 16.486], [9.447, 10.068, 14.038], [7.887, 3.347, 13.577], [3.52, 3.499, 15.463], [5.455, 7.607, 12.342]]}, "run_times": ["melt and quench of 2 cells with the learned potential PET-MAD, 64 runs (170 atoms): 2,215 to 4,688 s each on 4 vCPUs (AMD EPYC, Intel Xeon).", "r²SCAN relaxation in VASP, 128 runs (170 atoms): 1,305 to 7,396 s each on 16 vCPUs (AMD EPYC, Intel Xeon).", "HSE06 single point in VASP, 4 runs (170 atoms): 1,923 to 3,424 s each on 16 vCPUs (AMD EPYC, Intel Xeon)."]}